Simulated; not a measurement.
{"material": "amorphous Ga₀.₈Si₀.₂O₁.₃₇N₀.₁₅ on GaN", "family": "amorphous insulators on GaN and silicon carbide", "design": {"channel": "GaN", "host": "Ga", "guest": "Si", "share": 0.2, "nitrogen": 0.1}, "what": "one periodic stack of amorphous Ga₀.₈Si₀.₂O₁.₃₇N₀.₁₅ and GaN(0001), with two interfaces", "formula": "Ga160H18N128O77Si10", "method": "Quenched from the melt with the learned potential PET-MAD, and partly relaxed in r²SCAN with the channel's inner planes held. The barriers use this stack's line-up, HSE06 edges for the channel, and dielectric-dependent PBE0 edges for the vibrating glass. The channel is two mirrored halves, whose backs are capped with hydrogen and face each other across a gap.", "check_against_measurements": {"summary": "Barriers for holes were compared with 18 photoemission values from three groups, mostly of simple oxides on GaN. A change of insulator within one group's values was 0.63 eV off, against 1.03 eV for predicting no change, but among the metal oxides alone it was hardly better than predicting no change. Barriers for electrons failed the same check (1.6 eV off, no better than no change), and oxynitrides, the interface's own dipole and the other properties are unchecked.", "properties": {"barrier for holes": {"bar": "missed, with an error in a change of 0.63 eV, where 0.5 was allowed and predicting no change gives 1.03", "least_change_taken_as_resolved": "0.65 eV"}}, "failed": {"barrier for electrons": "an error in a change of 1.63 eV, against a bar of 0.50 and 1.60 for predicting no change"}}, "known_limit": "Against 12 measured cases on GaN and SiC, ten of this method's conduction edges were within about 0.8 eV, as often high as low. MgO's was about 3 eV too low, and that of an oxide of Al and Ti 1.5 eV too high. So a change in the barrier for electrons between insulators was no better than predicting none.", "caveats": ["By our own rule, a cell is partly crystallised if its cations' strongest Bragg peak is over half a perfect crystal's. Glassy ones have 0.15 to 0.4 of it, and some lie between.", "The hybrid's gaps of these glasses can miss those of real films by about 2 eV either way. Silica's is 9.9 eV against a measured 8.9 (Afanas'ev and Stesmans, 2000), and MgO's barriers on GaN are 2.3 eV for holes and 0.1 for electrons, against a measured 1.2 and 2.8 (Supardan and colleagues, 2019)."], "against_photoemission": "This very pair wasn't compared. In the check's Ga₂O₃ on GaN, the insulator's conduction edge over the channel's valence edge is 0.38 eV below one group's measured value, and the barrier for holes is within 0.1 eV of one group's measured value. Nitrogen moves the valence edge, and this design may miss by another amount.", "quench_ps": 13.8, "partly_crystallised": false, "strongest_bragg_peak_of_the_cations": 0.319, "barriers_ev": {"electrons": 1.417, "holes": 0.539}, "r2scan_gap_at_one_k_point_ev": 1.059, "largest_force_left_ev_angstrom": 0.096, "structure_from_learned_potential": {"lattice_angstrom": [[9.567, 5.524, 0.0], [-9.567, 5.524, 0.0], [0.0, 0.0, 47.755]], "sites_fractional": [["Ga", 0.9985, 0.5, 0.5904], ["Ga", 0.1689, 0.8395, 0.5893], ["Ga", 0.0031, 0.0077, 0.5882], ["Ga", 0.1759, 0.3534, 0.586], ["Ga", 0.3237, 0.6538, 0.5861], ["Ga", 0.3425, 0.173, 0.5907], ["Ga", 0.508, 0.5045, 0.584], ["Ga", 0.6694, 0.8388, 0.5877], ["Ga", 0.5043, 0.0033, 0.5897], ["Ga", 0.6697, 0.334, 0.5839], ["Ga", 0.8403, 0.6705, 0.586], ["Ga", 0.8344, 0.1678, 0.5848], ["N", 0.1623, 0.6678, 0.5757], ["N", 0.3376, 0.0043, 0.5758], ["N", 0.1738, 0.1778, 0.5769], ["N", 0.3453, 0.5038, 0.5703], ["N", 0.495, 0.8289, 0.5762], ["N", 0.5027, 0.3348, 0.5735], ["N", 0.6746, 0.675, 0.5739], ["N", 0.8362, 0.0029, 0.5738], ["N", 0.6671, 0.1634, 0.5724], ["N", 0.8392, 0.5033, 0.5732], ["N", 0.0041, 0.8416, 0.5743], ["N", 0.0015, 0.3385, 0.5743], ["Ga", 0.1651, 0.6668, 0.5338], ["Ga", 0.3343, 0.0008, 0.5343], ["Ga", 0.1685, 0.1683, 0.5343], ["Ga", 0.3347, 0.5005, 0.5311], ["Ga", 0.4993, 0.833, 0.534], ["Ga", 0.4992, 0.3324, 0.5327], ["Ga", 0.6681, 0.6683, 0.5328], ["Ga", 0.834, 1.0, 0.5328], ["Ga", 0.6659, 0.1651, 0.5323], ["Ga", 0.8351, 0.5007, 0.5327], ["Ga", 0.001, 0.8348, 0.5334], ["Ga", 0.0002, 0.3348, 0.533], ["N", 0.0, 0.5, 0.5197], ["N", 0.1667, 0.8333, 0.5197], ["N", 0.0, 0.0, 0.5197], ["N", 0.1667, 0.3333, 0.5197], ["N", 0.3333, 0.6667, 0.5197], ["N", 0.3333, 0.1667, 0.5197], ["N", 0.5, 0.5, 0.5197], ["N", 0.6667, 0.8333, 0.5197], ["N", 0.5, 0.0, 0.5197], ["N", 0.6667, 0.3333, 0.5197], ["N", 0.8333, 0.6667, 0.5197], ["N", 0.8333, 0.1667, 0.5197], ["Ga", 0.0, 0.5, 0.4788], ["Ga", 0.1667, 0.8333, 0.4788], ["Ga", 0.0, 0.0, 0.4788], ["Ga", 0.1667, 0.3333, 0.4788], ["Ga", 0.3333, 0.6667, 0.4788], ["Ga", 0.3333, 0.1667, 0.4788], ["Ga", 0.5, 0.5, 0.4788], ["Ga", 0.6667, 0.8333, 0.4788], ["Ga", 0.5, 0.0, 0.4788], ["Ga", 0.6667, 0.3333, 0.4788], ["Ga", 0.8333, 0.6667, 0.4788], ["Ga", 0.8333, 0.1667, 0.4788], ["N", 0.1667, 0.6667, 0.4654], ["N", 0.3333, 1.0, 0.4654], ["N", 0.1667, 0.1667, 0.4654], ["N", 0.3333, 0.5, 0.4654], ["N", 0.5, 0.8333, 0.4654], ["N", 0.5, 0.3333, 0.4654], ["N", 0.6667, 0.6667, 0.4654], ["N", 0.8333, 1.0, 0.4654], ["N", 0.6667, 0.1667, 0.4654], ["N", 0.8333, 0.5, 0.4654], ["N", 0.0, 0.8333, 0.4654], ["N", 1.0, 0.3333, 0.4654], ["Ga", 0.1667, 0.6667, 0.4244], ["Ga", 0.3333, 1.0, 0.4244], ["Ga", 0.1667, 0.1667, 0.4244], ["Ga", 0.3333, 0.5, 0.4244], ["Ga", 0.5, 0.8333, 0.4244], ["Ga", 0.5, 0.3333, 0.4244], ["Ga", 0.6667, 0.6667, 0.4244], ["Ga", 0.8333, 1.0, 0.4244], ["Ga", 0.6667, 0.1667, 0.4244], ["Ga", 0.8333, 0.5, 0.4244], ["Ga", 0.0, 0.8333, 0.4244], ["Ga", 1.0, 0.3333, 0.4244], ["N", 0.0, 0.5, 0.411], ["N", 0.1667, 0.8333, 0.411], ["N", 0.0, 0.0, 0.411], ["N", 0.1667, 0.3333, 0.411], ["N", 0.3333, 0.6667, 0.411], ["N", 0.3333, 0.1667, 0.411], ["N", 0.5, 0.5, 0.411], ["N", 0.6667, 0.8333, 0.411], ["N", 0.5, 0.0, 0.411], ["N", 0.6667, 0.3333, 0.411], ["N", 0.8333, 0.6667, 0.411], ["N", 0.8333, 0.1667, 0.411], ["Ga", 0.0, 0.5, 0.37], ["Ga", 0.1667, 0.8333, 0.37], ["Ga", 0.0, 0.0, 0.37], ["Ga", 0.1667, 0.3333, 0.37], ["Ga", 0.3333, 0.6667, 0.37], ["Ga", 0.3333, 0.1667, 0.37], ["Ga", 0.5, 0.5, 0.37], ["Ga", 0.6667, 0.8333, 0.37], ["Ga", 0.5, 0.0, 0.37], ["Ga", 0.6667, 0.3333, 0.37], ["Ga", 0.8333, 0.6667, 0.37], ["Ga", 0.8333, 0.1667, 0.37], ["N", 0.1667, 0.6667, 0.3566], ["N", 0.3333, 1.0, 0.3566], ["N", 0.1667, 0.1667, 0.3566], ["N", 0.3333, 0.5, 0.3566], ["N", 0.5, 0.8333, 0.3566], ["N", 0.5, 0.3333, 0.3566], ["N", 0.6667, 0.6667, 0.3566], ["N", 0.8333, 1.0, 0.3566], ["N", 0.6667, 0.1667, 0.3566], ["N", 0.8333, 0.5, 0.3566], ["N", 0.0, 0.8333, 0.3566], ["N", 1.0, 0.3333, 0.3566], ["H", 0.3333, 1.0, 0.3352], ["H", 0.1667, 0.1667, 0.3352], ["H", 0.3333, 0.5, 0.3352], ["H", 0.5, 0.8333, 0.3352], ["H", 0.6667, 0.6667, 0.3352], ["H", 0.6667, 0.1667, 0.3352], ["H", 0.8333, 0.5, 0.3352], ["H", 0.0, 0.8333, 0.3352], ["H", 1.0, 0.3333, 0.3352], ["Ga", 0.0024, 0.4959, 0.0002], ["Ga", 0.1662, 0.828, 0.0004], ["Ga", 0.9869, 0.9874, 0.0005], ["Ga", 0.1576, 0.318, 0.9979], ["Ga", 0.3303, 0.6635, 0.0028], ["Ga", 0.3303, 0.1618, 0.0017], ["Ga", 0.4941, 0.4962, 0.0009], ["Ga", 0.6591, 0.8267, 0.0003], ["Ga", 0.4921, 0.9947, 0.0005], ["Ga", 0.6609, 0.3289, 0.0005], ["Ga", 0.831, 0.6571, 0.9984], ["Ga", 0.8269, 0.1634, 0.0019], ["N", 0.1627, 0.6621, 0.0145], ["N", 0.3279, 0.9957, 0.0144], ["N", 0.1586, 0.156, 0.0127], ["N", 0.3229, 0.489, 0.0129], ["N", 0.4976, 0.8319, 0.0144], ["N", 0.4961, 0.3312, 0.014], ["N", 0.6653, 0.6609, 0.0131], ["N", 0.8246, 0.995, 0.0138], ["N", 0.6594, 0.1624, 0.014], ["N", 0.8327, 0.493, 0.0123], ["N", 0.996, 0.8248, 0.0127], ["N", 0.999, 0.3279, 0.0133], ["Ga", 0.166, 0.6663, 0.0549], ["Ga", 0.3328, 0.9993, 0.0549], ["Ga", 0.1655, 0.1656, 0.0541], ["Ga", 0.3316, 0.4978, 0.0542], ["Ga", 0.5006, 0.8341, 0.0549], ["Ga", 0.4999, 0.3333, 0.0547], ["Ga", 0.667, 0.666, 0.0541], ["Ga", 0.832, 0.9993, 0.0546], ["Ga", 0.6655, 0.1662, 0.0546], ["Ga", 0.8335, 0.4995, 0.054], ["Ga", 0.9997, 0.832, 0.054], ["Ga", 0.0007, 0.3332, 0.0543], ["N", 0.0, 0.5, 0.0678], ["N", 0.1667, 0.8333, 0.0678], ["N", 0.0, 0.0, 0.0678], ["N", 0.1667, 0.3333, 0.0678], ["N", 0.3333, 0.6667, 0.0678], ["N", 0.3333, 0.1667, 0.0678], ["N", 0.5, 0.5, 0.0678], ["N", 0.6667, 0.8333, 0.0678], ["N", 0.5, 0.0, 0.0678], ["N", 0.6667, 0.3333, 0.0678], ["N", 0.8333, 0.6667, 0.0678], ["N", 0.8333, 0.1667, 0.0678], ["Ga", 0.0, 0.5, 0.1088], ["Ga", 0.1667, 0.8333, 0.1088], ["Ga", 0.0, 0.0, 0.1088], ["Ga", 0.1667, 0.3333, 0.1088], ["Ga", 0.3333, 0.6667, 0.1088], ["Ga", 0.3333, 0.1667, 0.1088], ["Ga", 0.5, 0.5, 0.1088], ["Ga", 0.6667, 0.8333, 0.1088], ["Ga", 0.5, 0.0, 0.1088], ["Ga", 0.6667, 0.3333, 0.1088], ["Ga", 0.8333, 0.6667, 0.1088], ["Ga", 0.8333, 0.1667, 0.1088], ["N", 0.1667, 0.6667, 0.1222], ["N", 0.3333, 1.0, 0.1222], ["N", 0.1667, 0.1667, 0.1222], ["N", 0.3333, 0.5, 0.1222], ["N", 0.5, 0.8333, 0.1222], ["N", 0.5, 0.3333, 0.1222], ["N", 0.6667, 0.6667, 0.1222], ["N", 0.8333, 1.0, 0.1222], ["N", 0.6667, 0.1667, 0.1222], ["N", 0.8333, 0.5, 0.1222], ["N", 0.0, 0.8333, 0.1222], ["N", 1.0, 0.3333, 0.1222], ["Ga", 0.1667, 0.6667, 0.1632], ["Ga", 0.3333, 1.0, 0.1632], ["Ga", 0.1667, 0.1667, 0.1632], ["Ga", 0.3333, 0.5, 0.1632], ["Ga", 0.5, 0.8333, 0.1632], ["Ga", 0.5, 0.3333, 0.1632], ["Ga", 0.6667, 0.6667, 0.1632], ["Ga", 0.8333, 1.0, 0.1632], ["Ga", 0.6667, 0.1667, 0.1632], ["Ga", 0.8333, 0.5, 0.1632], ["Ga", 0.0, 0.8333, 0.1632], ["Ga", 1.0, 0.3333, 0.1632], ["N", 0.0, 0.5, 0.1766], ["N", 0.1667, 0.8333, 0.1766], ["N", 0.0, 0.0, 0.1766], ["N", 0.1667, 0.3333, 0.1766], ["N", 0.3333, 0.6667, 0.1766], ["N", 0.3333, 0.1667, 0.1766], ["N", 0.5, 0.5, 0.1766], ["N", 0.6667, 0.8333, 0.1766], ["N", 0.5, 0.0, 0.1766], ["N", 0.6667, 0.3333, 0.1766], ["N", 0.8333, 0.6667, 0.1766], ["N", 0.8333, 0.1667, 0.1766], ["Ga", 0.0, 0.5, 0.2175], ["Ga", 0.1667, 0.8333, 0.2175], ["Ga", 0.0, 0.0, 0.2175], ["Ga", 0.1667, 0.3333, 0.2175], ["Ga", 0.3333, 0.6667, 0.2175], ["Ga", 0.3333, 0.1667, 0.2175], ["Ga", 0.5, 0.5, 0.2175], ["Ga", 0.6667, 0.8333, 0.2175], ["Ga", 0.5, 0.0, 0.2175], ["Ga", 0.6667, 0.3333, 0.2175], ["Ga", 0.8333, 0.6667, 0.2175], ["Ga", 0.8333, 0.1667, 0.2175], ["N", 0.1667, 0.6667, 0.2309], ["N", 0.3333, 1.0, 0.2309], ["N", 0.1667, 0.1667, 0.2309], ["N", 0.3333, 0.5, 0.2309], ["N", 0.5, 0.8333, 0.2309], ["N", 0.5, 0.3333, 0.2309], ["N", 0.6667, 0.6667, 0.2309], ["N", 0.8333, 1.0, 0.2309], ["N", 0.6667, 0.1667, 0.2309], ["N", 0.8333, 0.5, 0.2309], ["N", 0.0, 0.8333, 0.2309], ["N", 1.0, 0.3333, 0.2309], ["H", 0.3333, 1.0, 0.2523], ["H", 0.1667, 0.1667, 0.2523], ["H", 0.3333, 0.5, 0.2523], ["H", 0.5, 0.8333, 0.2523], ["H", 0.6667, 0.6667, 0.2523], ["H", 0.6667, 0.1667, 0.2523], ["H", 0.8333, 0.5, 0.2523], ["H", 0.0, 0.8333, 0.2523], ["H", 1.0, 0.3333, 0.2523], ["O", 0.154, 0.9978, 0.9262], ["O", 0.5491, 0.0146, 0.6266], ["O", 0.8194, 0.2022, 0.9641], ["O", 0.6366, 0.7882, 0.962], ["Ga", 0.0965, 0.1654, 0.6864], ["Ga", 0.4827, 0.3329, 0.9465], ["Ga", 0.0594, 0.0838, 0.9376], ["Ga", 0.6663, 0.5952, 0.6433], ["O", 0.203, 0.8119, 0.8599], ["N", 0.9866, 0.4289, 0.7371], ["O", 0.6641, 0.5866, 0.763], ["Ga", 0.8491, 0.1394, 0.8275], ["Si", 0.6006, 0.8147, 0.6548], ["N", 0.5183, 0.5114, 0.7093], ["O", 0.8569, 0.241, 0.8606], ["O", 0.9382, 0.4609, 0.6325], ["Ga", 0.1751, 0.945, 0.8385], ["Ga", 0.1175, 0.2997, 0.7959], ["O", 0.9803, 0.1024, 0.8523], ["O", 0.0867, 0.7005, 0.9154], ["O", 0.2074, 0.8265, 0.9627], ["O", 0.2253, 0.5198, 0.7074], ["O", 0.4379, 0.944, 0.7361], ["O", 0.5123, 0.6945, 0.812], ["O", 0.7121, 0.8346, 0.8733], ["Ga", 0.1939, 0.663, 0.9426], ["O", 0.6775, 0.2672, 0.7676], ["O", 0.4696, 0.3135, 0.9086], ["O", 0.8271, 0.6433, 0.6244], ["O", 0.4327, 0.2847, 0.762], ["Ga", 0.9004, 0.9244, 0.8799], ["O", 0.294, 0.5905, 0.9195], ["O", 0.5059, 0.5219, 0.623], ["O", 0.2372, 0.7066, 0.7592], ["N", 0.9346, 0.2565, 0.7965], ["O", 0.8716, 0.7827, 0.9123], ["Si", 0.5775, 0.06, 0.6592], ["N", 0.6405, 0.9596, 0.6744], ["O", 0.217, 0.5022, 0.6141], ["Si", 0.5993, 0.4284, 0.6959], ["O", 0.2218, 0.2653, 0.7136], ["O", 0.1654, 0.6571, 0.8132], ["Ga", 0.7619, 0.0023, 0.7087], ["O", 0.1833, 0.3208, 0.8801], ["N", 0.7622, 0.1187, 0.736], ["O", 0.4347, 0.0522, 0.6702], ["O", 0.6875, 0.5862, 0.8701], ["Ga", 0.9856, 0.3247, 0.9453], ["O", 0.6968, 0.4149, 0.7207], ["N", 0.1437, 0.9037, 0.8006], ["O", 0.9488, 0.0697, 0.9074], ["O", 0.9473, 0.6307, 0.7668], ["Ga", 0.1149, 0.7352, 0.7856], ["O", 0.104, 0.2579, 0.9584], ["O", 0.0036, 0.2637, 0.6756], ["O", 0.3518, 0.9871, 0.9053], ["Ga", 0.5959, 0.0993, 0.7471], ["O", 0.6069, 0.2667, 0.8692], ["O", 0.3482, 0.6812, 0.965], ["O", 0.7286, 0.8239, 0.723], ["O", 0.2847, 0.3781, 0.6629], ["O", 0.6777, 0.3139, 0.621], ["Ga", 0.4222, 0.1483, 0.8821], ["O", 0.3388, 0.1675, 0.9626], ["Si", 0.3739, 0.156, 0.6616], ["O", 0.4725, 0.2888, 0.6815], ["Ga", 0.3478, 0.5223, 0.64], ["Ga", 0.3364, 0.4428, 0.6983], ["Ga", 0.0296, 0.4083, 0.6975], ["O", 0.997, 0.017, 0.6276], ["Ga", 0.2744, 0.508, 0.8864], ["O", 0.4552, 0.5779, 0.8695], ["O", 0.2045, 0.0792, 0.6707], ["O", 0.9706, 0.5369, 0.688], ["Ga", 0.1906, 0.2108, 0.8468], ["Si", 0.7975, 0.3004, 0.6369], ["O", 0.4659, 0.4791, 0.9618], ["Ga", 0.7707, 0.2816, 0.8892], ["Si", 0.2559, 0.7283, 0.8406], ["O", 0.499, 0.89, 0.7829], ["O", 0.1164, 0.1308, 0.8059], ["O", 0.4195, 0.8441, 0.8352], ["Si", 0.5401, 0.8548, 0.8139], ["O", 0.9642, 0.779, 0.6695], ["O", 0.8262, 0.6508, 0.9593], ["O", 0.2595, 0.3769, 0.8241], ["Ga", 0.8971, 0.632, 0.9224], ["Ga", 0.1869, 0.5217, 0.7456], ["O", 0.4874, 0.0208, 0.9622], ["N", 0.9127, 0.0031, 0.6854], ["Ga", 0.8517, 0.7287, 0.7605], ["Ga", 0.6147, 0.3934, 0.7573], ["Ga", 0.9871, 0.2218, 0.8832], ["O", 0.8843, 0.707, 0.7222], ["O", 0.6752, 0.7295, 0.6683], ["Ga", 0.1528, 0.8755, 0.8955], ["O", 0.714, 0.5068, 0.6703], ["Ga", 0.6502, 0.1648, 0.9472], ["Ga", 0.0814, 0.9271, 0.6471], ["O", 0.7147, 0.2213, 0.6655], ["O", 0.9625, 0.3385, 0.9087], ["Ga", 0.7867, 0.7903, 0.9445], ["O", 0.221, 0.3895, 0.7642], ["O", 0.66, 0.1376, 0.9116], ["N", 0.2887, 0.1207, 0.8554], ["O", 0.4389, 0.709, 0.6483], ["Ga", 0.3139, 0.001, 0.9439], ["O", 0.8488, 0.1882, 0.6249], ["O", 0.5889, 0.6548, 0.916], ["O", 0.9079, 0.8867, 0.7798], ["Ga", 0.9196, 0.6008, 0.6563], ["Ga", 0.8659, 0.2713, 0.7611], ["Ga", 0.3834, 0.5568, 0.8325], ["O", 0.0332, 0.8843, 0.8684], ["Ga", 0.8638, 0.05, 0.6486], ["Ga", 0.6312, 0.4247, 0.8868], ["O", 0.9337, 0.9561, 0.9632], ["Ga", 0.9114, 0.5506, 0.726], ["O", 0.1364, 0.0667, 0.7548], ["O", 0.635, 0.32, 0.9614], ["Si", 0.409, 0.8103, 0.755], ["Ga", 0.5826, 0.6542, 0.7355], ["Si", 0.6179, 0.6739, 0.882], ["O", 0.4432, 0.6909, 0.7447], ["Si", 0.0748, 0.9955, 0.7848], ["Ga", 0.8486, 0.8081, 0.6948], ["O", 0.3708, 0.1813, 0.6285], ["O", 0.7894, 0.4567, 0.9073], ["O", 0.1472, 0.8343, 0.6269], ["O", 0.6903, 0.9756, 0.8225], ["O", 0.7026, 0.8776, 0.6264], ["O", 0.2478, 0.5896, 0.8548], ["Ga", 0.2672, 0.2472, 0.7495], ["O", 0.044, 0.5018, 0.9613], ["Ga", 0.462, 0.637, 0.9432]]}, "structure_after_r2scan": {"lattice_angstrom": [[9.567, 5.524, 0.0], [-9.567, 5.524, 0.0], [0.0, 0.0, 47.755]], "sites_fractional": [["Ga", 0.9991, 0.5019, 0.5901], ["Ga", 0.1692, 0.8416, 0.589], ["Ga", 0.0001, 0.0078, 0.5902], ["Ga", 0.1774, 0.3551, 0.5869], ["Ga", 0.3242, 0.6544, 0.586], ["Ga", 0.3426, 0.1725, 0.5909], ["Ga", 0.5082, 0.505, 0.5849], ["Ga", 0.6663, 0.8346, 0.5869], ["Ga", 0.5062, 0.0039, 0.5894], ["Ga", 0.6701, 0.3346, 0.5838], ["Ga", 0.84, 0.6709, 0.5863], ["Ga", 0.8353, 0.1682, 0.5857], ["N", 0.1631, 0.6693, 0.5756], ["N", 0.3396, 0.0055, 0.5755], ["N", 0.1727, 0.1773, 0.5778], ["N", 0.3454, 0.5037, 0.5704], ["N", 0.494, 0.829, 0.5756], ["N", 0.5025, 0.3351, 0.5737], ["N", 0.6742, 0.6724, 0.5732], ["N", 0.8352, 0.0027, 0.5741], ["N", 0.6691, 0.1649, 0.5724], ["N", 0.8396, 0.5043, 0.5731], ["N", 0.0034, 0.8436, 0.5746], ["N", 0.0033, 0.3397, 0.5745], ["Ga", 0.165, 0.667, 0.5339], ["Ga", 0.3347, 0.001, 0.5344], ["Ga", 0.168, 0.1681, 0.5349], ["Ga", 0.3348, 0.5003, 0.5313], ["Ga", 0.4989, 0.833, 0.534], ["Ga", 0.4991, 0.3328, 0.533], ["Ga", 0.6679, 0.6676, 0.5328], ["Ga", 0.8343, 0.0003, 0.5333], ["Ga", 0.6664, 0.1653, 0.5325], ["Ga", 0.8351, 0.5011, 0.5328], ["Ga", 0.0007, 0.8353, 0.5338], ["Ga", 0.0004, 0.335, 0.5333], ["N", 0.0, 0.5, 0.5197], ["N", 0.1667, 0.8333, 0.5197], ["N", 0.0, 0.0, 0.5197], ["N", 0.1667, 0.3333, 0.5197], ["N", 0.3333, 0.6667, 0.5197], ["N", 0.3333, 0.1667, 0.5197], ["N", 0.5, 0.5, 0.5197], ["N", 0.6667, 0.8333, 0.5197], ["N", 0.5, 0.0, 0.5197], ["N", 0.6667, 0.3333, 0.5197], ["N", 0.8333, 0.6667, 0.5197], ["N", 0.8333, 0.1667, 0.5197], ["Ga", 0.0, 0.5, 0.4788], ["Ga", 0.1667, 0.8333, 0.4788], ["Ga", 0.0, 0.0, 0.4788], ["Ga", 0.1667, 0.3333, 0.4788], ["Ga", 0.3333, 0.6667, 0.4788], ["Ga", 0.3333, 0.1667, 0.4788], ["Ga", 0.5, 0.5, 0.4788], ["Ga", 0.6667, 0.8333, 0.4788], ["Ga", 0.5, 0.0, 0.4788], ["Ga", 0.6667, 0.3333, 0.4788], ["Ga", 0.8333, 0.6667, 0.4788], ["Ga", 0.8333, 0.1667, 0.4788], ["N", 0.1667, 0.6667, 0.4654], ["N", 0.3333, 1.0, 0.4654], ["N", 0.1667, 0.1667, 0.4654], ["N", 0.3333, 0.5, 0.4654], ["N", 0.5, 0.8333, 0.4654], ["N", 0.5, 0.3333, 0.4654], ["N", 0.6667, 0.6667, 0.4654], ["N", 0.8333, 1.0, 0.4654], ["N", 0.6667, 0.1667, 0.4654], ["N", 0.8333, 0.5, 0.4654], ["N", 0.0, 0.8333, 0.4654], ["N", 1.0, 0.3333, 0.4654], ["Ga", 0.1667, 0.6667, 0.4244], ["Ga", 0.3333, 1.0, 0.4244], ["Ga", 0.1667, 0.1667, 0.4244], ["Ga", 0.3333, 0.5, 0.4244], ["Ga", 0.5, 0.8333, 0.4244], ["Ga", 0.5, 0.3333, 0.4244], ["Ga", 0.6667, 0.6667, 0.4244], ["Ga", 0.8333, 1.0, 0.4244], ["Ga", 0.6667, 0.1667, 0.4244], ["Ga", 0.8333, 0.5, 0.4244], ["Ga", 0.0, 0.8333, 0.4244], ["Ga", 1.0, 0.3333, 0.4244], ["N", 0.0, 0.5, 0.411], ["N", 0.1667, 0.8333, 0.411], ["N", 0.0, 0.0, 0.411], ["N", 0.1667, 0.3333, 0.411], ["N", 0.3333, 0.6667, 0.411], ["N", 0.3333, 0.1667, 0.411], ["N", 0.5, 0.5, 0.411], ["N", 0.6667, 0.8333, 0.411], ["N", 0.5, 0.0, 0.411], ["N", 0.6667, 0.3333, 0.411], ["N", 0.8333, 0.6667, 0.411], ["N", 0.8333, 0.1667, 0.411], ["Ga", 0.0, 0.5, 0.37], ["Ga", 0.1667, 0.8333, 0.37], ["Ga", 0.0, 0.0, 0.37], ["Ga", 0.1667, 0.3333, 0.37], ["Ga", 0.3333, 0.6667, 0.37], ["Ga", 0.3333, 0.1667, 0.37], ["Ga", 0.5, 0.5, 0.37], ["Ga", 0.6667, 0.8333, 0.37], ["Ga", 0.5, 0.0, 0.37], ["Ga", 0.6667, 0.3333, 0.37], ["Ga", 0.8333, 0.6667, 0.37], ["Ga", 0.8333, 0.1667, 0.37], ["N", 0.1667, 0.6667, 0.3566], ["N", 0.3333, 1.0, 0.3566], ["N", 0.1667, 0.1667, 0.3566], ["N", 0.3333, 0.5, 0.3566], ["N", 0.5, 0.8333, 0.3566], ["N", 0.5, 0.3333, 0.3566], ["N", 0.6667, 0.6667, 0.3566], ["N", 0.8333, 1.0, 0.3566], ["N", 0.6667, 0.1667, 0.3566], ["N", 0.8333, 0.5, 0.3566], ["N", 0.0, 0.8333, 0.3566], ["N", 1.0, 0.3333, 0.3566], ["H", 0.3333, 1.0, 0.3352], ["H", 0.1667, 0.1667, 0.3352], ["H", 0.3333, 0.5, 0.3352], ["H", 0.5, 0.8333, 0.3352], ["H", 0.6667, 0.6667, 0.3352], ["H", 0.6667, 0.1667, 0.3352], ["H", 0.8333, 0.5, 0.3352], ["H", 0.0, 0.8333, 0.3352], ["H", 1.0, 0.3333, 0.3352], ["Ga", 0.0038, 0.4981, 1.0], ["Ga", 0.1675, 0.8301, 0.0001], ["Ga", 0.988, 0.9895, 0.0002], ["Ga", 0.1587, 0.32, 0.9976], ["Ga", 0.3312, 0.6654, 0.0026], ["Ga", 0.3316, 0.1639, 0.0014], ["Ga", 0.4951, 0.4983, 0.0006], ["Ga", 0.6602, 0.8287, 0.0002], ["Ga", 0.4933, 0.9965, 0.0001], ["Ga", 0.662, 0.3309, 0.0001], ["Ga", 0.8317, 0.6593, 0.9981], ["Ga", 0.8282, 0.1655, 0.0016], ["N", 0.1639, 0.6642, 0.0145], ["N", 0.3295, 0.9978, 0.0144], ["N", 0.1597, 0.1577, 0.0126], ["N", 0.3243, 0.4911, 0.0129], ["N", 0.4987, 0.8339, 0.0144], ["N", 0.4972, 0.3333, 0.0139], ["N", 0.666, 0.6626, 0.0131], ["N", 0.8259, 0.997, 0.0137], ["N", 0.6607, 0.1644, 0.0139], ["N", 0.8337, 0.4952, 0.0122], ["N", 0.9972, 0.8268, 0.0126], ["N", 0.0002, 0.3299, 0.0132], ["Ga", 0.166, 0.6666, 0.0548], ["Ga", 0.333, 0.9996, 0.0547], ["Ga", 0.1655, 0.1659, 0.0539], ["Ga", 0.3315, 0.4979, 0.0541], ["Ga", 0.5007, 0.8344, 0.0547], ["Ga", 0.5, 0.3337, 0.0546], ["Ga", 0.6671, 0.6662, 0.054], ["Ga", 0.832, 0.9995, 0.0545], ["Ga", 0.6655, 0.1663, 0.0545], ["Ga", 0.8336, 0.4998, 0.0538], ["Ga", 0.9997, 0.8322, 0.0538], ["Ga", 0.001, 0.3334, 0.0542], ["N", 0.0, 0.5, 0.0678], ["N", 0.1667, 0.8333, 0.0678], ["N", 0.0, 0.0, 0.0678], ["N", 0.1667, 0.3333, 0.0678], ["N", 0.3333, 0.6667, 0.0678], ["N", 0.3333, 0.1667, 0.0678], ["N", 0.5, 0.5, 0.0678], ["N", 0.6667, 0.8333, 0.0678], ["N", 0.5, 0.0, 0.0678], ["N", 0.6667, 0.3333, 0.0678], ["N", 0.8333, 0.6667, 0.0678], ["N", 0.8333, 0.1667, 0.0678], ["Ga", 0.0, 0.5, 0.1088], ["Ga", 0.1667, 0.8333, 0.1088], ["Ga", 0.0, 0.0, 0.1088], ["Ga", 0.1667, 0.3333, 0.1088], ["Ga", 0.3333, 0.6667, 0.1088], ["Ga", 0.3333, 0.1667, 0.1088], ["Ga", 0.5, 0.5, 0.1088], ["Ga", 0.6667, 0.8333, 0.1088], ["Ga", 0.5, 0.0, 0.1088], ["Ga", 0.6667, 0.3333, 0.1088], ["Ga", 0.8333, 0.6667, 0.1088], ["Ga", 0.8333, 0.1667, 0.1088], ["N", 0.1667, 0.6667, 0.1222], ["N", 0.3333, 1.0, 0.1222], ["N", 0.1667, 0.1667, 0.1222], ["N", 0.3333, 0.5, 0.1222], ["N", 0.5, 0.8333, 0.1222], ["N", 0.5, 0.3333, 0.1222], ["N", 0.6667, 0.6667, 0.1222], ["N", 0.8333, 1.0, 0.1222], ["N", 0.6667, 0.1667, 0.1222], ["N", 0.8333, 0.5, 0.1222], ["N", 0.0, 0.8333, 0.1222], ["N", 1.0, 0.3333, 0.1222], ["Ga", 0.1667, 0.6667, 0.1632], ["Ga", 0.3333, 1.0, 0.1632], ["Ga", 0.1667, 0.1667, 0.1632], ["Ga", 0.3333, 0.5, 0.1632], ["Ga", 0.5, 0.8333, 0.1632], ["Ga", 0.5, 0.3333, 0.1632], ["Ga", 0.6667, 0.6667, 0.1632], ["Ga", 0.8333, 1.0, 0.1632], ["Ga", 0.6667, 0.1667, 0.1632], ["Ga", 0.8333, 0.5, 0.1632], ["Ga", 0.0, 0.8333, 0.1632], ["Ga", 1.0, 0.3333, 0.1632], ["N", 0.0, 0.5, 0.1766], ["N", 0.1667, 0.8333, 0.1766], ["N", 0.0, 0.0, 0.1766], ["N", 0.1667, 0.3333, 0.1766], ["N", 0.3333, 0.6667, 0.1766], ["N", 0.3333, 0.1667, 0.1766], ["N", 0.5, 0.5, 0.1766], ["N", 0.6667, 0.8333, 0.1766], ["N", 0.5, 0.0, 0.1766], ["N", 0.6667, 0.3333, 0.1766], ["N", 0.8333, 0.6667, 0.1766], ["N", 0.8333, 0.1667, 0.1766], ["Ga", 0.0, 0.5, 0.2175], ["Ga", 0.1667, 0.8333, 0.2175], ["Ga", 0.0, 0.0, 0.2175], ["Ga", 0.1667, 0.3333, 0.2175], ["Ga", 0.3333, 0.6667, 0.2175], ["Ga", 0.3333, 0.1667, 0.2175], ["Ga", 0.5, 0.5, 0.2175], ["Ga", 0.6667, 0.8333, 0.2175], ["Ga", 0.5, 0.0, 0.2175], ["Ga", 0.6667, 0.3333, 0.2175], ["Ga", 0.8333, 0.6667, 0.2175], ["Ga", 0.8333, 0.1667, 0.2175], ["N", 0.1667, 0.6667, 0.2309], ["N", 0.3333, 1.0, 0.2309], ["N", 0.1667, 0.1667, 0.2309], ["N", 0.3333, 0.5, 0.2309], ["N", 0.5, 0.8333, 0.2309], ["N", 0.5, 0.3333, 0.2309], ["N", 0.6667, 0.6667, 0.2309], ["N", 0.8333, 1.0, 0.2309], ["N", 0.6667, 0.1667, 0.2309], ["N", 0.8333, 0.5, 0.2309], ["N", 0.0, 0.8333, 0.2309], ["N", 1.0, 0.3333, 0.2309], ["H", 0.3333, 1.0, 0.2523], ["H", 0.1667, 0.1667, 0.2523], ["H", 0.3333, 0.5, 0.2523], ["H", 0.5, 0.8333, 0.2523], ["H", 0.6667, 0.6667, 0.2523], ["H", 0.6667, 0.1667, 0.2523], ["H", 0.8333, 0.5, 0.2523], ["H", 0.0, 0.8333, 0.2523], ["H", 1.0, 0.3333, 0.2523], ["O", 0.1572, 0.0026, 0.9258], ["O", 0.561, 0.0171, 0.6257], ["O", 0.8214, 0.2059, 0.964], ["O", 0.6379, 0.7916, 0.9621], ["Ga", 0.108, 0.1564, 0.6893], ["Ga", 0.4845, 0.3365, 0.9463], ["Ga", 0.0599, 0.0856, 0.9371], ["Ga", 0.6729, 0.6038, 0.6436], ["O", 0.2053, 0.8135, 0.8604], ["N", 0.9892, 0.4253, 0.7373], ["O", 0.667, 0.5814, 0.7637], ["Ga", 0.8518, 0.1436, 0.8277], ["Si", 0.6119, 0.8148, 0.655], ["N", 0.523, 0.5104, 0.7094], ["O", 0.8607, 0.2458, 0.8606], ["O", 0.9432, 0.4667, 0.632], ["Ga", 0.1802, 0.9469, 0.8383], ["Ga", 0.1201, 0.2996, 0.7963], ["O", 0.9823, 0.1043, 0.8523], ["O", 0.09, 0.7045, 0.9154], ["O", 0.2099, 0.8302, 0.9626], ["O", 0.2247, 0.5145, 0.7075], ["O", 0.4436, 0.9383, 0.7356], ["O", 0.5167, 0.6976, 0.813], ["O", 0.7143, 0.8384, 0.8728], ["Ga", 0.1964, 0.6659, 0.9423], ["O", 0.6812, 0.264, 0.7679], ["O", 0.4726, 0.3184, 0.9085], ["O", 0.8314, 0.6453, 0.6244], ["O", 0.4373, 0.2789, 0.762], ["Ga", 0.9032, 0.9295, 0.8791], ["O", 0.2968, 0.5929, 0.9196], ["O", 0.5089, 0.5255, 0.6237], ["O", 0.2382, 0.7038, 0.7593], ["N", 0.9388, 0.2602, 0.7971], ["O", 0.8754, 0.7875, 0.9122], ["Si", 0.591, 0.065, 0.6582], ["N", 0.6712, 0.9741, 0.6717], ["O", 0.2263, 0.5098, 0.6149], ["Si", 0.6036, 0.4275, 0.696], ["O", 0.2331, 0.2674, 0.7146], ["O", 0.169, 0.6564, 0.8139], ["Ga", 0.7745, 0.9979, 0.712], ["O", 0.1867, 0.3214, 0.8805], ["N", 0.7661, 0.1174, 0.7368], ["O", 0.4463, 0.0521, 0.6695], ["O", 0.6943, 0.592, 0.8705], ["Ga", 0.9879, 0.328, 0.9452], ["O", 0.7002, 0.413, 0.7209], ["N", 0.1494, 0.9039, 0.8005], ["O", 0.9491, 0.0726, 0.9073], ["O", 0.9491, 0.6239, 0.7682], ["Ga", 0.1174, 0.7324, 0.7862], ["O", 0.1058, 0.2611, 0.9583], ["O", 0.0071, 0.2545, 0.6761], ["O", 0.3557, 0.9916, 0.9053], ["Ga", 0.5984, 0.0932, 0.7482], ["O", 0.6117, 0.2721, 0.8692], ["O", 0.3501, 0.6853, 0.965], ["O", 0.7304, 0.8182, 0.7244], ["O", 0.287, 0.3795, 0.663], ["O", 0.6825, 0.3176, 0.6208], ["Ga", 0.4264, 0.1524, 0.8818], ["O", 0.3417, 0.171, 0.9625], ["Si", 0.3817, 0.154, 0.6615], ["O", 0.4783, 0.2877, 0.6812], ["Ga", 0.3542, 0.53, 0.6418], ["Ga", 0.3412, 0.4436, 0.6985], ["Ga", 0.0303, 0.4028, 0.6979], ["O", 0.9921, 0.0194, 0.6299], ["Ga", 0.2789, 0.5083, 0.8867], ["O", 0.4598, 0.5782, 0.8699], ["O", 0.213, 0.0769, 0.671], ["O", 0.969, 0.5284, 0.688], ["Ga", 0.1936, 0.2108, 0.8469], ["Si", 0.8039, 0.307, 0.6365], ["O", 0.4681, 0.4828, 0.9615], ["Ga", 0.7754, 0.2871, 0.8891], ["Si", 0.2584, 0.7295, 0.8413], ["O", 0.4991, 0.8879, 0.7832], ["O", 0.1201, 0.1305, 0.8059], ["O", 0.4214, 0.8464, 0.8357], ["Si", 0.5419, 0.8571, 0.8143], ["O", 0.9704, 0.7779, 0.6702], ["O", 0.8261, 0.6538, 0.9591], ["O", 0.2614, 0.3787, 0.8247], ["Ga", 0.9007, 0.6372, 0.9224], ["Ga", 0.189, 0.5189, 0.7459], ["O", 0.4901, 0.0243, 0.9619], ["N", 0.9263, 0.0014, 0.6894], ["Ga", 0.8553, 0.7226, 0.7618], ["Ga", 0.6188, 0.3899, 0.7579], ["Ga", 0.9906, 0.2255, 0.8831], ["O", 0.8906, 0.7036, 0.7233], ["O", 0.6896, 0.7355, 0.6698], ["Ga", 0.1559, 0.8797, 0.8952], ["O", 0.7168, 0.5074, 0.6701], ["Ga", 0.6525, 0.1685, 0.9468], ["Ga", 0.0801, 0.9279, 0.6477], ["O", 0.7235, 0.2281, 0.6651], ["O", 0.9675, 0.3439, 0.9086], ["Ga", 0.7863, 0.7924, 0.944], ["O", 0.2242, 0.3876, 0.7647], ["O", 0.6641, 0.1422, 0.9113], ["N", 0.2947, 0.1233, 0.8548], ["O", 0.4451, 0.711, 0.6541], ["Ga", 0.3158, 0.0041, 0.9435], ["O", 0.8563, 0.1961, 0.6251], ["O", 0.5943, 0.6613, 0.9162], ["O", 0.9117, 0.8839, 0.78], ["Ga", 0.9201, 0.5996, 0.6572], ["Ga", 0.8679, 0.2707, 0.7618], ["Ga", 0.3854, 0.5587, 0.8331], ["O", 0.0368, 0.8891, 0.8682], ["Ga", 0.8803, 0.0798, 0.6557], ["Ga", 0.6354, 0.4295, 0.887], ["O", 0.9351, 0.9585, 0.9629], ["Ga", 0.9132, 0.545, 0.7265], ["O", 0.1386, 0.0665, 0.7549], ["O", 0.6365, 0.3231, 0.9612], ["Si", 0.4101, 0.8054, 0.7553], ["Ga", 0.5847, 0.6488, 0.7365], ["Si", 0.6225, 0.6781, 0.882], ["O", 0.4433, 0.6844, 0.7455], ["Si", 0.0783, 0.9942, 0.7849], ["Ga", 0.8562, 0.8055, 0.6964], ["O", 0.377, 0.1802, 0.6285], ["O", 0.7936, 0.4615, 0.9074], ["O", 0.1528, 0.8454, 0.6264], ["O", 0.6914, 0.9817, 0.8223], ["O", 0.6859, 0.8398, 0.6245], ["O", 0.2526, 0.5926, 0.8558], ["Ga", 0.2723, 0.2472, 0.7509], ["O", 0.0467, 0.5051, 0.9614], ["Ga", 0.4642, 0.6414, 0.9431]]}, "definitions": "The barrier for holes is the channel's valence edge less the insulator's, and that for electrons is the insulator's conduction edge less the channel's. By our own rule, the glass's valence edge passes over one filled level for every 20 anions, which in oxides usually puts it 0.2 to 0.7 eV under the highest, and with nitrogen can put it further. Its conduction edge passes over up to as many empty levels that are spread over fewer than ten atoms.", "run_times": ["r²SCAN and HSE06 on the channel's crystal (4 atoms): 11 s on 16 vCPUs (Intel Xeon).", "melt, quench and vibrations of the glass with PET-MAD, 6 runs (126 atoms): 2,310 to 6,948 s each on 4 vCPUs (AMD EPYC).", "r²SCAN relaxation of the glass in the DFT code, 6 runs (126 atoms): 260 to 411 s each on 16 vCPUs (Intel Xeon).", "levels of the glass in the DFT code, once with HSE06 and twice with dielectric-dependent PBE0, 6 runs (126 atoms): 639 to 1,216 s each on 16 vCPUs (Intel Xeon).", "melt and quench of the insulator on the channel with PET-MAD, 10 runs (303 atoms): 795 to 1,922 s each on 16 vCPUs (AMD EPYC, Intel Xeon).", "r²SCAN relaxation of the stack in the DFT code, 10 runs (393 atoms): 368 to 1,239 s each on 16 vCPUs (Intel Xeon)."]}